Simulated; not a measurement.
{"formula": "SmPd2As2", "space_group": "I4/mmm", "property": "orbital make-up of the electronic states", "method": {"name": "r²SCAN, with Löwdin's projections of the states", "program": "our DFT code", "known_error": "In our tests on 61 crystals, our DFT code and VASP agreed within 0.05 eV on a centre and 1 point on a share nine times in ten, but another choice of orbitals often changes a share by 10 to 60% of itself, and typically moves a centre by 0.1 eV, or by 0.3 for an early metal's d and 0.7 for a metal's p."}, "notes": ["Our DFT code projects the states on free atoms' orbitals, made orthogonal by Löwdin's method, and our own script averages over energy, so counts and shares are approximate.", "A shell's centre is the mean energy of the middle 80% of its filled states, over all its element's atoms, and its marks are the means around their 10% and 90% points. Its count includes its share of the bonds, so a formally empty shell has one too.", "Energies are from the Fermi level, and states are counted down to −12 eV, or −17 for Sm 5d, As 4s and As 4p. A shell may have gaps between its marks, so its centre is a mean and needn't be a level. Weight in a distant band can pull a mark far out, and the centre too.", "Densities of states are of both spins, and are converged to about 5%, except beside narrow peaks and in dips. Those at the Fermi level are averaged over about 0.1 eV, so beside a steep edge they take in its tail.", "The rest of the states lies in shells that aren't named, such as most elements' outer s, or in no orbital, as between the atoms. Most metals' empty p shells aren't projected on, so their neighbours' counts and shares take in part of that weight.", "The d shell of Sm is wide enough to take in part of the neighbours' states, so its weight in the filled states and at the Fermi level can be too high.", "The remaining notes are on the crystal's structure and ground state.", "A real form can lie above another if it is made at high pressure or temperature. DFT can also misrank two forms, as r²SCAN puts rutile above anatase, and hcp Co above bcc.", "Sm is calculated as trivalent, with its 4f electrons held in the core, so their moment and levels are left out. Its PAW file is pslibrary's, regenerated with an added f projector that was set by agreement with VASP."], "caution": "The crystal's structure or ground state is in some doubt; see the notes after the results.", "values": {"filled_shells": {"Sm 5d": {"electrons_per_atom": 2.1, "centre_eV": -2.92, "lower_mark_eV": null, "upper_mark_eV": -0.5}, "Pd 4d": {"electrons_per_atom": 9.3, "centre_eV": -3.53, "lower_mark_eV": -5.5, "upper_mark_eV": -1.4}, "As 4s": {"electrons_per_atom": 1.6, "centre_eV": -12.14, "lower_mark_eV": -13.6, "upper_mark_eV": -5.9}, "As 4p": {"electrons_per_atom": 3.6, "centre_eV": -4.55, "lower_mark_eV": -6.9, "upper_mark_eV": -1.1}}, "states_at_the_fermi_level_per_eV_per_atom": 0.27, "mean_states_per_eV_per_atom_in_ranges_from_the_fermi_level": {"−1.5 to 0 eV": 0.58, "−0.3 to 0 eV": 0.33, "0 to 0.3 eV": 0.23, "0 to 1.5 eV": 0.36}, "shares_at_the_fermi_level_percent": {"As 4p": 34, "Pd 4d": 30, "Sm 5d": 25, "As 4s": 5, "the rest": 7}, "states_at_the_fermi_level_per_eV_per_atom_of_its_element": {"Sm 5d": 0.34, "Pd 4d": 0.2, "As 4s": 0.035, "As 4p": 0.23}}, "structure": {"cell": {"a": 4.232, "c": 10.478}, "sites": [["Sm", "2a", 0, 0, 0], ["Pd", "4d", 0, 0.5, 0.25], ["As", "4e", 0, 0, 0.3823]], "relaxed_in": "r²SCAN", "starting_structure": "a calculated one from the Materials Project"}, "ground_state": {"method": "r²SCAN", "program": "our DFT code", "energy_above_hull_meV_per_atom": 57, "magnetic_order_without_4f_moments": "none"}, "notes_on_the_results": {"notes": ["Part of Sm 5d lies far down, among the s bands, which pull its lower mark down to −8.8 eV, so that isn't given as a value.", "Within 1.5 eV of the Fermi level the density of states, per eV and atom and averaged over about 0.1 eV, is highest (0.93) at −0.95 eV. It stays above half of that from −1.58 to −0.68 eV, which reaches beyond those 1.5 eV. Within 1.5 eV of the Fermi level it is lowest (0.23) at +0.20 eV.", "The remaining notes are on the crystal's structure and ground state.", "Another structure of this formula, one built by analogy with a form of SmNi₂As₂, in space group P4/nmm, lies 9 meV per atom below the crystal."]}, "run_times": {"this_property": ["Our DFT code, r²SCAN single point with density of states (5 atoms, 9×9×9 k-mesh, 17×17×17 k-mesh for the density of states): 34 s on 4 vCPUs (AMD EPYC)."]}}